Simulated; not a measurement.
{"step": "Ru(chd)(CO)3* → Ru(CO)3* + chd*", "covered_by": "NH*, 6 in the cell, or 3.8 a nm²", "abbreviations": {"chd": "1,3-cyclohexadiene, C6H8"}, "face": "Ru(0001)", "about": "Part of a network of reactions for the thermal atomic layer deposition of Ru on itself. The slab was cut from the crystal at rev-vdW-DF2's lattice (a = 2.711, c = 4.276 Å), and is 6.4 Å thick, with its lowest 50% of atoms held. In rev-vdW-DF2's tests of this slab with Cl, CO and an adatom, a finer k-mesh than the energies' moved an energy of adsorption by up to 0.01 eV (0.5%), a wider cell (where the site was the same) by 0.01 eV (0.6%), and more held layers by 0.07 eV (3.3%), where the percentages are of those energies' mean size.", "method": "Plane-wave PAW DFT in our DFT code. rev-vdW-DF2 made the structures and vibrations, from starts that learned potentials proposed, and r²SCAN+rVV10, optB88-vdW and RPBE are single points on those structures. optB88-vdW is close kin to rev-vdW-DF2, so their agreement shows little. RPBE has no dispersion, so it binds large fragments too weakly, to the slab and to each other. A star marks what is adsorbed. Energies are electronic, with no zero-point energy unless they say so. PET-MAD ran with D3 dispersion. The slab is Ru100, with its lowest 50 atoms held, in a cell of 1.59 nm² by 27.5 Å, with a dipole correction. Its k-mesh is 2×2 shifted for structures and 3×3 shifted for energies, which are extrapolated from a Gaussian smearing of 0.2 eV. Each energy had a search for lower electronic states. rev-vdW-DF2's also tested for a magnet, and the other methods have spin only where it found one. In a bond or a structure the slab's atoms are marked (s) and the layer's (l), and z is from the slab's highest atom under the layer alone. Atoms count as bonded within 1.22 times the sum of their covalent radii plus 0.1 Å, and hollows of different stacking aren't told apart. Wavenumbers are with the slab held still, so by the reduced mass the stretch of a bond to one of its atoms is too low, by up to about half where that atom is much the lighter. The layer is held still too, so the stretch of a heavy atom's bond to one of its light atoms can be several times too low. The layer's copies are spectators, and whatever the equation names is added to them. Every structure has that same count, which stay whole on the slab but are arranged anew, and its energy is taken against the layer alone, as its own search arranged it, which needn't be the lowest way. What is added can squeeze the spectators into the rest of a small cell, which can cost more than on a wide face at this coverage. Only a metal atom that is added, bare or in a complex, may bond to spectators, and not if one of its ligands is their like. Any other bond to one counts as another species, and so as another step. Whether such a layer would form, or last at a process's temperature, isn't tested here. Each reactant and product is at its lowest found, in a cell of its own with the whole layer. But Ru(chd)(CO)3* was sought by landing the free molecule, so a lower form may lie behind a barrier. A path may pass through such a form, and the values still count from the given one.", "the_layer_alone_in_rev-vdW-DF2": {"copies_by_their_bonds": {"N to 3 Ru": 6}}, "search": "The learned potential PET-MAD began 64 scans, tried tops in 64 further arrangements of the spectators, and refined the lowest. DFT tried 2 of its lowest paths, and a lower one may exist. Moves between sites, of the spectators too, are taken to be faster than the step.", "known_errors": ["Against 15 barriers of small molecules on Ru, Rh, Ir and NiAl, derived from measurements (three are those of functionals that match molecular beams, one of them RPBE), the mean absolute error was 0.41 eV (46% of the mean size) in rev-vdW-DF2, 0.50 (55%) in r²SCAN+rVV10, 0.35 (39%) in optB88-vdW and 0.16 (18%) in RPBE. On average rev-vdW-DF2 put the 7 from the gas 0.56 eV (77%) too low, the 5 splittings on the surface 0.29 eV (31%) too low and the 3 recombinations 0.28 eV (22%) too high. In rev-vdW-DF2, 29 differences between them of over 0.2 eV (0.87 on average) were 58% off, and 86% had the right sign. So rev-vdW-DF2 missed our pass mark (0.2 eV and 25%, with differences under 50% off and 85% right in sign). RPBE met it. Trends between faces are barely tested. No measured case had a halogen, a precursor or a large ligand, or was on Mo or a silicide.", "In all 26 whole reactions that were checked against tabulated enthalpies (of metal halides, carbonyls and RuO₄), all four methods put the way from the gaseous precursor to the film too far uphill, by a mean 1.6 to 1.9 eV a molecule (47% to 57% of the mean size). Their spread doesn't show this error, and how it's shared among the steps is unknown.", "That check is of clean faces. Among spectators only two values were checked, water's binding among O on Ru and CO's barrier to burning among O on Rh (with 0.44 of a layer, against the measured 0.5), and the mean absolute error was 0.18 eV (20% of the mean size) in rev-vdW-DF2, 0.33 (37%) in r²SCAN+rVV10, 0.18 (21%) in optB88-vdW and 0.27 (30%) in RPBE. These are too few for a pass.", "A lower arrangement may exist. A fragment that is no step's reactant has seldom had such a start.", "Of 161 random states and tops on covered faces, a search twice as long from another seed found one lower by over 0.1 eV for 29 (18%), by 1.12 eV at most, and only a higher one for 25. It found one for 1 of the 2 that had none.", "In 14 random cases with no spin in the narrower cells, VASP's r²SCAN+rVV10 gave the saddles' heights over their two ends within 0.008 eV of this program's on average (1.0% of their mean size), and 0.04 eV at worst."], "outcome": "On the lowest proposed path DFT couldn't converge this step's saddle, so the barrier is only an estimate, which may be too high or too low. The top is no stationary point: DFT relaxed it with its reacting coordinates held where PET-MAD's path was highest, and with springs on any other bond within the adsorbate that was about to part. Its distances from the slab were held too, as a first relaxation slid away from that point or was otherwise unsound. ", "entrance": "PET-MAD pressed the molecule through the layer onto the slab and lifted it off in several ways, and DFT relaxed only the highest point of the lowest one or two, with the height of its centre held and springs that keep its bonds from stretching far, which can raise it. A point whose layer then moved by over 0.8 Å is passed over, so the easiest way in may be lower. It lay 3.8 Å from the slab, and at -0.43 eV against the free molecule in rev-vdW-DF2. So no clear barrier over the gas was seen, but the potential may hide one further in.", "in_rev-vdW-DF2": {"apart": {"Ru(chd)(CO)3*": "Ru to 3 Ru; C to 3 Ru (×3); O to 1 Ru (×3)"}, "at_the_top": {"bonds_to_the_slab_Å": {"Ru1–Ru(s)": [2.69, 2.69, 2.7], "C16–Ru(s)": [1.99, 2.17, 2.23], "C18–Ru(s)": [2.08, 2.23], "O19–Ru(s)": [2.23], "C20–Ru(s)": [2.16, 2.16, 2.23], "O21–Ru(s)": [2.21]}, "own_bonds_Å": {"C2–C4": 1.46, "C4–C6": 1.35, "C6–C8": 1.5, "C8–C11": 1.53, "C2–C14": 1.35, "C11–C14": 1.5, "Ru1–C16": 2.12, "Ru1–O17": 2.12, "C16–O17": 1.27, "Ru1–C18": 1.92, "C18–O19": 1.24, "Ru1–C20": 1.94, "C20–O21": 1.25}, "bader_charge_e": -1.4, "bader_charges_e": {"Ru1": 0.62, "C2": -0.03, "C4": -0.06, "C6": -0.06, "C8": 0.05, "C11": 0.05, "C14": -0.04, "C16": 0.35, "O17": -1.07, "C18": 0.45, "O19": -1.09, "C20": 0.38, "O21": -1.06}, "work_function_eV": {"the_layer_alone": 4.18, "with_it": 4.09}, "wavenumbers_cm-1": "12i 37 50 57 70 74 92 119 132 141 167 194 214 263 266 281 291 295 327 349 383 405 430 460 467 524 530 559 615 663 735 760 845 921 939 950 974 990 1005 1052 1137 1145 1169 1229 1310 1316 1340 1362 1401 1412 1413 1423 1478 1569 1636 2852 2868 2976 2980 3049 3060 3075 3081", "to_the_nearest_spectators_Å": ["H3–H(l) 2.42", "H3–H(l) 2.72", "C16–N(l) 2.92"]}}, "notes": ["The clean face's top is no saddle."], "run_times": ["a search for a fragment's layers with the learned potential PET-MAD (162 atoms): 2,599 s on 16 vCPUs (AMD EPYC).", "anneals by molecular dynamics, and relaxations with a learned potential, and not DFT (112 atoms): 93 s on one shared H100.", "relaxations with a learned potential, and not DFT (112 atoms): 1 s on one shared H100.", "rev-vdW-DF2 relaxation of a slab in our DFT code, 4 runs (112 atoms): 84 to 139 s each on 16 vCPUs (AMD EPYC).", "rev-vdW-DF2 single point on a slab in our DFT code, with a search for lower electronic states, 3 runs (112 atoms): 53 to 820 s each on 16 vCPUs (AMD EPYC).", "a search for a fragment's poses with the learned potential PET-MAD (121 atoms): 662 s on 16 vCPUs (AMD EPYC).", "a search for a step's saddles with the learned potential PET-MAD, 2 runs (121 to 133 atoms): 5,382 to 5,863 s each on 16 vCPUs (AMD EPYC, Intel Xeon).", "a search for a fragment's poses among spectators with the learned potential PET-MAD (133 atoms): 1,433 s on 16 vCPUs (AMD EPYC).", "rev-vdW-DF2 search for a saddle and its ends in our DFT code, with the learned potential PET-MAD choosing the steps (133 atoms): 8,294 s on 16 vCPUs (AMD EPYC).", "r²SCAN+rVV10 single point on a slab in our DFT code, with a search for lower electronic states, 2 runs (112 to 133 atoms): 317 to 621 s each on 16 vCPUs (AMD EPYC, Intel Xeon).", "optB88-vdW single point on a slab in our DFT code, with a search for lower electronic states, 2 runs (112 to 133 atoms): 142 to 255 s each on 16 vCPUs (AMD EPYC, Intel Xeon).", "RPBE single point on a slab in our DFT code, with a search for lower electronic states, 2 runs (112 to 133 atoms): 80 to 515 s each on 16 vCPUs (AMD EPYC, Intel Xeon).", "rev-vdW-DF2 relaxation of a held top in our DFT code, with the learned potential PET-MAD choosing the steps (133 atoms): 172 s on 16 vCPUs (AMD EPYC).", "a run of our DFT code that needed more memory (133 atoms): 348 s on 16 vCPUs (AMD EPYC).", "rev-vdW-DF2 single point on a slab in our DFT code, with a search for lower electronic states (133 atoms): 731 s on 32 vCPUs (Intel Xeon).", "rev-vdW-DF2 force constants of an adsorbate by finite differences in our DFT code, 4 runs (133 atoms): 1,403 to 6,522 s each on 16 vCPUs (AMD EPYC, Intel Xeon)."]}